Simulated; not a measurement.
{"formula": "PtIrTe4", "space_group": "P2/m", "property": "Mössbauer parameters", "of": {"nucleus": "193Ir"}, "method": {"name": "r²SCAN+rVV10", "program": "dft", "known_error": "These runs use's own PAW data, which differ from the ground state's."}, "notes": ["Spin–orbit coupling is left out, which can move the gradients at and beside Pt, Ir and Te. In our tests it moved some heavy elements' by next to nothing, and Bi's in Bi₂Se₃ by over half."], "structure": {"cell": {"a": 5.324, "b": 4.006, "c": 6.937, "beta": 90.46}, "sites": [["Pt", "1a", 0, 0, 0], ["Ir", "1f", 0, 0.5, 0.5], ["Te", "2m", 0.2538, 0, 0.3414], ["Te", "2n", 0.251, 0.5, 0.8304]], "relaxed_in": "r²SCAN+rVV10", "starting_structure": "a calculated one from the Alexandria database"}, "values": {"sites": {"Ir": {"isomer_shift_mm_per_s": -0.48, "quadrupole_splitting_mm_per_s": 1.63, "Vzz_1e21_V_per_m2": 10.6, "asymmetry": 0.04, "Vzz_axis": "at 64° to its shortest bond (to Te)"}}}, "ground_state": {"method": "r²SCAN+rVV10", "program": "dft", "energy_above_hull_meV_per_atom": 0, "magnetic_order": "none"}, "notes_on_the_results": {"notes": ["The parameters are for atoms at rest. Velocities are for the γ ray of 73 keV. The splitting has the sign of eQVzz, for the ground level's tabulated quadrupole moment Q of +751 mb (Stone, IAEA, INDC(NDS)-0833, 2021).", "By Löwdin's projections in the DFT code, Ir's d orbitals hold 8.14 electrons, and dxy + dx²−y² − (dxz + dyz)/2 − dz² is −0.01, with z along the axis of Vzz. These counts move charge from anions to cations, so they compare only between sites with like neighbours, and to about 0.03 electron. A positive imbalance makes Vzz more positive, but uneven p orbitals, which aren't counted, often outweigh it.", "The isomer shift is against Ir metal, from the density at the nucleus by a straight line that is fitted to the measured shifts of 7 sites. So few sites make the known error itself unsure, and five of them are complex ions, which we calculated in salts of our own choice."]}, "run_times": {"this_property": ["r²SCAN+rVV10 single point with electric field gradients (6 atoms, 2,640 k-points): 49 s on 16 vCPUs (Intel Xeon).", "r²SCAN+rVV10 single point with electric field gradients on a coarser k-mesh as a check (6 atoms, 1,260 k-points): 98 s on 4 vCPUs (Intel Xeon).", "r²SCAN+rVV10 single point (6 atoms, 600 k-points): 11 s on 16 vCPUs (AMD EPYC).", "Together these used 23 vCPU-minutes."]}}